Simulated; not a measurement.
{"formula": "CaAl2S4", "space_group": "Cccm", "property": "band gap under pressure", "method": {"name": "r²SCAN, from cells of slightly less and more volume with the shape and atoms relaxed, at 0 K", "program": "dft", "known_error": "In our tests of r²SCAN on nine mostly stiff crystals without moments, the gap's dE/d ln V was on average 1.0 eV from the measured one and its dE/dP 7 meV per GPa, though a soft crystal's error per GPa can be many times that."}, "notes": ["The remaining notes are on the crystal's structure and ground state.", "The gap in r²SCAN is typically 20 to 30% too narrow, by our tests."], "caution": "Some of these results are doubtful; see the notes after them.", "structure": {"cell": {"a": 5.938, "b": 10.189, "c": 10.188}, "sites": [["Ca", "4a", 0, 0, 0.25], ["Al", "8l", 0.0012, 0.2631, 0], ["S", "8k", 0.25, 0.25, 0.1674], ["S", "8l", 0.23, 0.9163, 0]], "relaxed_in": "r²SCAN", "starting_structure": "a calculated one from the Alexandria database"}, "values": {"gap_slope_with_pressure_meV_per_GPa": -32.9, "gap_slope_with_log_volume_eV": 1.39, "least_direct_gap_slope_with_log_volume_eV": 0.95, "hydrostatic_bulk_modulus_GPa": 42.3}, "ground_state": {"method": "r²SCAN", "program": "dft", "energy_above_hull_meV_per_atom": 14, "band_gap_eV": 4.11, "magnetic_order": "none"}, "notes_on_the_results": {"notes": ["With 2% less and more volume (steps of 0.02 in ln V), and the shape and atoms relaxed, the pressure changes by +0.89 and −0.81 GPa, which is a bulk modulus of 42.3 GPa. Each 1% of volume changes a by 0.16%, b by 0.44% and c by 0.40%.", "The r²SCAN gap changes by −30 meV when squeezed and by +25 meV when stretched, so dE/d ln V is 1.39 eV and dE/dP is −32.9 meV per GPa.", "The least direct gap changes by −21 meV when squeezed and by +17 meV when stretched, so its dE/d ln V is 0.95 eV and its dE/dP is −22.5 meV per GPa.", "A slope of under 1 eV in the volume is within the method's error, so even its sign is unsure.", "The remaining notes are on the crystal's structure and ground state.", "The crystal lies 14 meV per atom above another structure of this formula, one from the Materials Project in space group Fddd."]}, "run_times": {"this_property": ["r²SCAN relaxation in a fixed cell, 6 runs (14 atoms, 120 k-points): from 6 s (1 step) to 13 s (4 steps) on 16 vCPUs (AMD EPYC), summing to 57 s.", "r²SCAN single point with band energies, 3 runs (14 atoms, 32 k-points, bands at 53 k-points): 7 to 9 s each on 16 vCPUs (AMD EPYC), summing to 24 s.", "Together these used 22 vCPU-minutes."]}}